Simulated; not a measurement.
{"formula": "Ba2Pt6SnSi", "space_group": "C2/m", "property": "orbital make-up of the electronic states", "method": {"name": "r²SCAN, with Löwdin's projections of the states", "program": "our DFT code", "known_error": "In our tests on 61 crystals, our DFT code and VASP agreed within 0.05 eV on a centre and 1 point on a share nine times in ten, but another choice of orbitals often changes a share by 10 to 60% of itself, and typically moves a centre by 0.1 eV, or by 0.3 for an early metal's d and 0.7 for a metal's p."}, "notes": ["Our DFT code projects the states on free atoms' orbitals, made orthogonal by Löwdin's method, and our own script averages over energy, so counts and shares are approximate.", "A shell's centre is the mean energy of the middle 80% of its filled states, over all its element's atoms, and its marks are the means around their 10% and 90% points. Its count includes its share of the bonds, so a formally empty shell has one too.", "Energies are from the Fermi level, and states are counted down to −12 eV, or −17 for Ba 5p, Sn 5s, Sn 5p and Si 3p. A shell may have gaps between its marks, so its centre is a mean and needn't be a level. Weight in a distant band can pull a mark far out, and the centre too.", "Densities of states are of both spins, and are converged to about 5%, except beside narrow peaks and in dips. Those at the Fermi level are averaged over about 0.1 eV, so beside a steep edge they take in its tail.", "The rest of the states lies in shells that aren't named, such as most elements' outer s, or in no orbital, as between the atoms. Most metals' empty p shells aren't projected on, so their neighbours' counts and shares take in part of that weight.", "The empty d shell of Ba is projected on for the shares, and not for the counts.", "The d shell of Ba is wide enough to take in part of the neighbours' states, so its weight at the Fermi level can be too high.", "These states are calculated without spin–orbit coupling, which would split Ba 5p, Pt 5d and Sn 5p."], "values": {"filled_shells": {"Ba 5p": {"electrons_per_atom": 6.0, "centre_eV": -13.32, "lower_mark_eV": -13.5, "upper_mark_eV": -12.7}, "Pt 5d": {"electrons_per_atom": 9.2, "centre_eV": -3.12, "lower_mark_eV": -5.2, "upper_mark_eV": -1.4}, "Sn 5s": {"electrons_per_atom": 1.4, "centre_eV": -8.31, "lower_mark_eV": -9.8, "upper_mark_eV": -3.7}, "Sn 5p": {"electrons_per_atom": 2.9, "centre_eV": -3.59, "lower_mark_eV": -6.8, "upper_mark_eV": -1.0}, "Si 3p": {"electrons_per_atom": 2.9, "centre_eV": -4.23, "lower_mark_eV": -7.1, "upper_mark_eV": -1.1}}, "states_at_the_fermi_level_per_eV_per_atom": 0.26, "mean_states_per_eV_per_atom_in_ranges_from_the_fermi_level": {"−1.5 to 0 eV": 0.56, "−0.3 to 0 eV": 0.24, "0 to 0.3 eV": 0.33, "0 to 1.5 eV": 0.4}, "shares_at_the_fermi_level_percent": {"Pt 5d": 40, "Sn 5p": 12, "Ba 5d": 11, "Si 3p": 10, "Sn 5s": 1, "the rest": 25}, "states_at_the_fermi_level_per_eV_per_atom_of_its_element": {"Ba 5d": 0.15, "Pt 5d": 0.18, "Sn 5s": 0.027, "Sn 5p": 0.33, "Si 3p": 0.27}}, "structure": {"cell": {"a": 12.2, "b": 5.699, "c": 8.31, "beta": 128.84}, "sites": [["Ba", "4i", 0.252, 0, 0.8132], ["Pt", "4i", 0.2547, 0, 0.3706], ["Pt", "8j", 0.0368, 0.2497, 0.3031], ["Sn", "2a", 0, 0, 0], ["Si", "2d", 0, 0.5, 0.5]], "relaxed_in": "r²SCAN", "starting_structure": "a calculated one from the Alexandria database"}, "ground_state": {"method": "r²SCAN", "program": "our DFT code", "energy_above_hull_meV_per_atom": 36, "magnetic_order": "none"}, "notes_on_the_results": {"notes": ["Within 1.5 eV of the Fermi level the density of states, per eV and atom and averaged over about 0.1 eV, is highest (1.53) at the lower end of that range. Within 1.5 eV of the Fermi level it is lowest (0.22) at −0.65 eV."]}, "run_times": {"this_property": ["Our DFT code, r²SCAN single point with density of states, 2 runs (10 atoms, 7×7×7 k-mesh, 14×14×14 k-mesh for the density of states): 76 to 78 s each on 16 vCPUs (AMD EPYC).", "Of these, the runs added for the analysis of the shells (methods run: r²SCAN) used 20 vCPU-minutes.", "Of these, the runs added for the analysis of the Fermi level (methods run: r²SCAN) used 21 vCPU-minutes.", "A calculation may also rest on runs that weren't added for it."]}}